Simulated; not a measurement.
{"formula": "Y2GeO5", "space_group": "C2/c", "property": "surface energy and band edges", "of": {"face": "(2 0 -1)", "termination": "O, with O at 1.06 Å beneath it as cut"}, "method": {"name": "r²SCAN on a slab, with HSE06 for the band edges that are marked so", "program": "dft", "known_error": "In our tests on ten faces, ionisation energies were on average 0.4 eV off in HSE06 and 0.8 in r²SCAN, and up to 1.1 and 1.7 too low (MgO), and seven faces' affinities 0.3 and 0.4 eV off on average, and up to 0.9 and 1.2; the surface energy is untested."}, "notes": ["The band edges are the crystal's own, and leave out the face's states in the gap.", "The cut isn't flat, but goes round some atoms.", "The cut breaks 12.9 Y–O (2.21 to 2.38 Å) bonds per nm², for the two new faces together.", "The slab is bare and stoichiometric. A learned potential (PET-OMat) chose its cut and starting positions, from which r²SCAN relaxed it, with its middle held. A reconstruction may have been missed.", "The remaining notes are on the crystal's structure and ground state.", "The gap in r²SCAN is typically 20 to 30% too narrow, by our tests."], "caution": "Some of these results are doubtful; see the notes after them.", "values": {"surface_energy_J_per_m2": 1.04, "ionisation_energy_eV": 6.81, "electron_affinity_eV": 1.99, "ionisation_energy_hse06_eV": 7.54, "electron_affinity_hse06_eV": 1.68, "gap_at_face_eV": 4.38, "filled_surface_states_above_valence_top_eV": 0.25, "empty_surface_states_below_conduction_bottom_eV": 0.19, "tensile_surface_stress_averaged_over_directions_N_per_m": 1.6, "outer_atoms_move_out_from_slab_middle_A": {"O": -0.43}}, "structure": {"cell": {"a": 14.874, "b": 6.837, "c": 10.466, "beta": 121.89}, "sites": [["Y", "8f", 0.0351, 0.2422, 0.4648], ["Y", "8f", 0.1376, 0.1281, 0.837], ["Ge", "8f", 0.1847, 0.4056, 0.3086], ["O", "8f", 0.0168, 0.0973, 0.8973], ["O", "8f", 0.0841, 0.4958, 0.1344], ["O", "8f", 0.1167, 0.2028, 0.3232], ["O", "8f", 0.1965, 0.1541, 0.6757], ["O", "8f", 0.2042, 0.4259, 0.9461]], "relaxed_in": "r²SCAN", "starting_structure": "a measured one from the Crystallography Open Database", "slab": {"atoms": 96, "thickness_A": 21.8, "surface_cell": {"a": 6.84, "b": 9.71, "gamma": 69.4}}}, "ground_state": {"method": "r²SCAN", "program": "dft", "energy_above_hull_meV_per_atom": 0, "magnetic_order": "none"}, "notes_on_the_results": {"notes": ["Relaxing moves O atoms by up to 1.2 Å, so the values are of a face that has rearranged, and may no longer end as it was cut."]}, "run_times": {"this_property": ["The learned potential PET-OMat, first guess at the structure, which DFT may not use (32 atoms): 16 s on 4 vCPUs (AMD EPYC).", "The learned potential PET-OMat, screening and relaxations of candidate slabs, 3 runs (at most 128 atoms): from 3.3 min (1 face) to 11 min (14 faces) on 16 vCPUs, summing to 18 min.", "r²SCAN relaxation in a fixed cell, 6 runs (cell with vacuum): from 25 s (64 atoms, 6 k-points, 6 steps) to 76 s (96 atoms, 9 k-points, 6 steps) on 16 vCPUs (AMD EPYC), summing to 5.1 min.", "r²SCAN single point, 9 runs: from 11 s (32 atoms, 36 k-points) to 74 s (96 atoms, 9 k-points, cell with vacuum) on 16 vCPUs (AMD EPYC), summing to 4.3 min.", "r²SCAN single point, 3 runs: from 16 s (32 atoms, 3×3×3 k-mesh) to 31 s (64 atoms, 2 k-points, cell with vacuum) on 4 vCPUs (AMD EPYC), summing to 68 s.", "r²SCAN single point with band energies, 3 runs (96 atoms, cell with vacuum): from 72 s (6 k-points, bands at 14 k-points) to 1.8 min (9 k-points, bands at 15 k-points) on 16 vCPUs (AMD EPYC), summing to 4.3 min.", "r²SCAN single point with band energies, 2 runs (32 atoms, bands at 1 k-point): 12 s (12 k-points) and 15 s (18 k-points) on 4 vCPUs (AMD EPYC).", "HSE06 single point with band energies (32 atoms, 12 k-points, bands at 2 k-points): 30 s on 16 vCPUs (AMD EPYC).", "HSE06 single point, 3 runs (64 atoms, cell with vacuum): from 10 min (2 k-points) to 61 min (4 k-points) on 16 vCPUs (AMD EPYC), summing to 88 min.", "Together these used 32 vCPU-hours.", "These runs were for 3 cuts of its faces together."]}}